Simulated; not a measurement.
{"formula": "BaSnO3", "space_group": "R-3m", "property": "Mössbauer parameters", "of": {"nucleus": "119Sn"}, "method": {"name": "r²SCAN", "program": "dft", "known_error": "In our tests its isomer shifts missed 27 measured ones by 0.12 mm/s on average, and its splittings were typically a quarter off, and too large for tin(II)."}, "notes": ["The parameters are for atoms at rest. Velocities are for the γ ray of 23.87 keV. The splitting has the sign of eQVzz, for the excited level's tabulated quadrupole moment Q of −132 mb (Stone, IAEA, INDC(NDS)-0833, 2021). A site's number counts its element's sites in the structure's order.", "The isomer shift is against CaSnO₃ or SnO₂, from the density at the nucleus by a straight line that is fitted to the measured shifts of 27 sites. How well it ranks similar crystals hasn't been tested.", "Spin–orbit coupling is left out, which can move the gradients at and beside Sn. In our tests it moved some heavy elements' by next to nothing, and Bi's in Bi₂Se₃ by over half.", "The remaining notes are on the crystal's structure and ground state.", "The gap in r²SCAN is typically 20 to 30% too narrow, by our tests."], "values": {"sites": {"Sn1": {"isomer_shift_mm_per_s": 0.34, "quadrupole_splitting_mm_per_s": 0.52, "Vzz_1e21_V_per_m2": -6.26, "asymmetry": 0, "Vzz_axis": "along c"}, "Sn2": {"isomer_shift_mm_per_s": 0.14, "quadrupole_splitting_mm_per_s": 0.1, "Vzz_1e21_V_per_m2": -1.19, "asymmetry": 0, "Vzz_axis": "along c"}}, "mean_isomer_shift_mm_per_s": 0.21}, "structure": {"cell": {"a": 5.927, "c": 22.816}, "sites": [["Ba", "3a", 0, 0, 0], ["Ba", "6c", 0, 0, 0.2131], ["Sn", "3b", 0, 0, 0.5], ["Sn", "6c", 0, 0, 0.3797], ["O", "9e", 0.5, 0, 0], ["O", "18h", 0.1545, 0.8455, 0.5584]], "relaxed_in": "r²SCAN", "starting_structure": "a calculated one from the Open Quantum Materials Database"}, "ground_state": {"method": "r²SCAN", "program": "dft", "energy_above_hull_meV_per_atom": 114, "magnetic_order": "none"}, "notes_on_the_results": {"notes": ["By Löwdin's projections, Sn1's valence shell holds 0.80 s and 1.57 p electrons, of which the p orbital along the axis of Vzz holds 0.52 electrons, and the two across it 0.53 each on average; Sn2's valence shell holds 0.78 s and 1.52 p electrons, of which the p orbital along the axis of Vzz holds 0.50 electrons, and the two across it 0.51 each on average. These counts move charge from anions to cations, so they compare only between sites with like neighbours, and to about 0.03 electron. In our tests an imbalance of under 0.2 electron followed the gradient poorly. In a few test crystals an s electron was worth about +3.6 mm/s of shift, and a p electron −0.4.", "The remaining notes are on the crystal's structure and ground state.", "The crystal lies 114 meV per atom above another structure of this formula, a measured one (COD 1538370) in space group Pm-3m."]}, "run_times": {"this_property": ["r²SCAN single point with electric field gradients (15 atoms, 196 k-points): 12 s on 4 vCPUs (AMD EPYC).", "r²SCAN single point (15 atoms, 196 k-points): 16 s on 4 vCPUs (AMD EPYC).", "Together these used 1.9 vCPU-minutes."]}}